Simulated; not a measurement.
{"formula": "CHN5O2", "space_group": "P2_1", "property": "spin–orbit splittings at the band edges", "method": {"name": "r²SCAN with spin–orbit coupling", "program": "dft", "known_error": "In our tests on 11 semiconductors with no atom heavier than tellurium, r²SCAN's split-off energies were typically 5% under the measured ones (in Carrier and Wei, arXiv:cond-mat/0403409), while its gaps are usually too narrow, and its spin splittings have had only one test against measurement (Sakano et al., arXiv:1205.3005)."}, "notes": ["The bands, and so the gap, were made self-consistent with spin–orbit coupling, with no atom moved.", "Coordinates of k are in the reciprocal axes of the conventional cell.", "The remaining notes are on the crystal's structure and ground state.", "In a crystal of molecules, the gap in r²SCAN+rVV10 was typically 35 to 45% narrower than by G₀W₀ in our tests."], "structure": {"cell": {"a": 5.216, "b": 9.343, "c": 8.181, "beta": 106.14}, "sites": [["C", "2a", 0.1825, 0, 0.3515], ["C", "2a", 0.2935, 0.8146, 0.9143], ["H", "2a", 0.1659, 0.518, 0.2117], ["H", "2a", 0.4867, 0.271, 0.4945], ["O", "2a", 0.0324, 0.2871, 0.6849], ["O", "2a", 0.2413, 0.4726, 0.8195], ["O", "2a", 0.3552, 0.1617, 0.0166], ["O", "2a", 0.3849, 0.6735, 0.1498], ["N", "2a", -0.0036, 0.9523, 0.8087], ["N", "2a", 0.0477, 0.4132, 0.7246], ["N", "2a", 0.0801, 0.8725, 0.9445], ["N", "2a", 0.1453, 0.9465, 0.7018], ["N", "2a", 0.1747, 0.141, 0.3605], ["N", "2a", 0.3391, 0.8575, 0.7689], ["N", "2a", 0.4188, 0.944, 0.434], ["N", "2a", 0.4181, 0.1677, 0.4538], ["N", "2a", 0.431, 0.5534, 0.5007], ["N", "2a", 0.4545, 0.709, 0.0242]], "relaxed_in": "r²SCAN+rVV10", "starting_structure": "a measured one from the Crystallography Open Database"}, "values": {"r²SCAN_gap_without_the_coupling_eV": 3.49, "r²SCAN_gap_with_the_coupling_eV": 3.49, "valence_top_at": "near k = (0.25, 0, 0.17)", "conduction_bottom_at": "zone-boundary point k = (0.5, 0, 0)", "valence_spin_splitting_meV": 2, "conduction_spin_splitting_meV": 0, "conduction_spin_splitting_coefficient_α_eV_Å": "under 0.05"}, "ground_state": {"method": "r²SCAN+rVV10", "program": "dft", "energy_above_hull_meV_per_atom": 677, "magnetic_order": "none"}, "notes_on_the_results": {"notes": ["Without the coupling, neither edge is a threefold level that lies clear of the other bands, so no split-off energy is given.", "Spins at the valence edge: the band's two branches lie 2.0 meV apart. The edge is a valley away from the k-points at which time reversal makes them meet, so it has no linear coefficient.", "Spins at the conduction edge: the band's two branches lie within 1 meV of each other. Near the zone-boundary point k = (0.5, 0, 0) they have no splitting that is linear in k, or one with a coefficient under 0.05 eV Å."]}, "run_times": {"this_property": ["r²SCAN single point (36 atoms, 36 k-points): 21 s on 4 vCPUs (AMD EPYC).", "r²SCAN single point (36 atoms, 96 k-points): 16 s on 16 vCPUs (AMD EPYC).", "r²SCAN single point with band energies, 2 runs (36 atoms, 36 k-points): 15 s (bands at 38 k-points) and 20 s (bands at 69 k-points) on 16 vCPUs (AMD EPYC).", "r²SCAN+SOC single point with band energies (36 atoms, 36 k-points, with a search for the band edges over many further k-points): 1.7 min on 16 vCPUs (AMD EPYC).", "Together these used 42 vCPU-minutes."]}}